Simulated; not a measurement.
{"formula": "Hf3Ir3GaGe2", "space_group": "P-62m", "property": "electric field gradients and quadrupole couplings", "method": {"name": "r²SCAN", "program": "dft", "known_error": "These runs use's own PAW data, which differ from the ground state's."}, "notes": ["The gradients are for atoms at rest. Vzz is the tensor's principal value of largest size. A coupling is the size of eQVzz/h, for the isotope's tabulated quadrupole moment Q (Stone, IAEA, INDC(NDS)-0833, 2021).", "Spin–orbit coupling is left out, which can move the gradients at and beside Hf and Ir. In our tests it moved some heavy elements' by next to nothing, and Bi's in Bi₂Se₃ by over half."], "caution": "Some of these results are doubtful; see the notes after them.", "values": {"sites": {"Hf": {"Vzz_1e21_V_per_m2": -5.92, "asymmetry": 0.1, "isotope": "177Hf", "quadrupole_coupling_size_MHz": 482, "highest_NQR_line_MHz": 103}, "Ir": {"Vzz_1e21_V_per_m2": 6.53, "asymmetry": 0.26, "Vzz_axis": "at right angles to c", "isotope": "191Ir", "quadrupole_coupling_size_MHz": 129, "highest_NQR_line_MHz": 65.2}, "Ga": {"Vzz_1e21_V_per_m2": -7.91, "asymmetry": 0.0, "isotope": "69Ga", "quadrupole_coupling_size_MHz": 32.7, "highest_NQR_line_MHz": 16.4}, "Ge": {"Vzz_1e21_V_per_m2": -1.86, "asymmetry": 0.0, "isotope": "73Ge", "quadrupole_coupling_size_MHz": 8.8, "highest_NQR_line_MHz": 1.47}}}, "structure": {"cell": {"a": 6.522, "c": 3.997}, "sites": [["Hf", "3f", 0.4306, 0, 0], ["Ir", "3g", 0.7536, 0, 0.5], ["Ga", "1a", 0, 0, 0], ["Ge", "2d", "1/3", "2/3", 0.5]], "relaxed_in": "r²SCAN", "starting_structure": "a calculated one, made by putting other elements into a structure from the Materials Project or the Crystallography Open Database and relaxing it with the learned potential PET-OMat"}, "ground_state": {"method": "r²SCAN", "program": "dft", "energy_above_hull_meV_per_atom": 0, "magnetic_order": "none"}, "notes_on_the_results": {"notes": ["By Löwdin's projections in the DFT code, Ir's d orbitals hold 7.99 electrons, and dxy + dx²−y² − (dxz + dyz)/2 − dz² is +0.03, with z along the axis of Vzz. These counts move charge from anions to cations, so they compare only between sites with like neighbours, and to about 0.03 electron. A positive imbalance makes Vzz more positive, but uneven p orbitals, which aren't counted, often outweigh it.", "The gradient at Ir is less sure than the known error says.", "At Hf, Ga and Ge, a coarser mesh of k-points may change the gradient by up to a quarter, or by 0.04 × 10²¹ V/m² where it is small."]}, "run_times": {"this_property": ["r²SCAN single point with electric field gradients (9 atoms, 3,549 k-points): 3.0 min on 4 vCPUs (Intel Xeon).", "r²SCAN single point with electric field gradients on a coarser k-mesh as a check (9 atoms, 1,600 k-points): 74 s on 4 vCPUs (Intel Xeon).", "r²SCAN single point (9 atoms, 832 k-points): 48 s on 4 vCPUs (AMD EPYC).", "Together these used 20 vCPU-minutes."]}}